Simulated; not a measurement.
{"formula": "VNi5Zn2", "space_group": "I4/mmm", "property": "plasma frequency and Fermi velocity", "method": {"name": "r²SCAN", "program": "The DFT code and BoltzTraP2 26.3.1", "known_error": "In our tests on 28 metals, its plasma frequencies missed the measured ones by 13% in the median and were mostly too high, most of all in the magnets Fe and FeSn, at 1.7 and 2.6 times the measured."}, "notes": ["BoltzTraP2 interpolated the bands from 525 irreducible k-points. The sums over the Fermi surface are at 300 K, without spin–orbit coupling. The plasma frequency is Drude's, unscreened. All electrons are taken to have one mean free path λ, which isn't calculated. Correlations that make electrons heavier are left out."], "values": {"plasma_frequency_eV": 2.9, "rms_fermi_velocity_1e5_m_per_s": 2.81, "resistivity_times_mean_free_path_1e-16_ohm_m2": 18.1, "lowest_plasma_frequency_eV": 2.69, "highest_plasma_frequency_eV": 3.0, "resistivity_times_mean_free_path_along_best_axis_1e-16_ohm_m2": 16.2, "resistivity_times_mean_free_path_along_worst_axis_1e-16_ohm_m2": 23.3}, "structure": {"cell": {"a": 3.601, "c": 13.844}, "sites": [["V", "2a", 0, 0, 0], ["Ni", "2b", 0, 0, 0.5], ["Ni", "8g", 0, 0.5, 0.1208], ["Zn", "4e", 0, 0, 0.2528]], "relaxed_in": "r²SCAN", "starting_structure": "a calculated one from the Alexandria database"}, "ground_state": {"method": "r²SCAN", "program": "dft", "energy_above_hull_meV_per_atom": 4, "magnetic_order": "none"}, "notes_on_the_results": {"notes": ["The plasma frequency is 3.00 eV in the ab plane and 2.69 along c, with a root mean square of 2.90. On their own k-mesh, these sums have 0.46 states per eV and atom at the Fermi level.", "The resistivity times λ is 16.2 × 10⁻¹⁶ Ω m² in the ab plane and 23.3 along c, with a harmonic mean of 18.1."]}, "run_times": {"this_property": ["r²SCAN single point with band energies, 2 runs (8 atoms, 512 k-points): 12 s (bands at 87 k-points) and 20 s (bands at 212 k-points) on 4 vCPUs (AMD EPYC).", "r²SCAN single point with band energies, 3 runs (8 atoms, 512 k-points): from 10 s (bands at 320 k-points) to 14 s (bands at 525 k-points) on 16 vCPUs (AMD EPYC), summing to 35 s.", "BoltzTraP2, band interpolation and Boltzmann transport, 3 runs (8 atoms, 6 bands): from 3 s (87 irreducible k-points) to 6 s (525 irreducible k-points) on 4 vCPUs (AMD EPYC), summing to 13 s.", "Together these used 12 vCPU-minutes."]}}